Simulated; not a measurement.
{"formula": "YAgNpS4", "space_group": "Imma", "property": "orbital make-up of the electronic states", "method": {"name": "r²SCAN+rVV10, with Löwdin's projections of the states", "program": "our DFT code", "known_error": "In our tests on 61 crystals, our DFT code and VASP agreed within 0.05 eV on a centre and 1 point on a share nine times in ten, but another choice of orbitals often changes a share by 10 to 60% of itself, and typically moves a centre by 0.1 eV, or by 0.3 for an early metal's d and 0.7 for a metal's p."}, "notes": ["Our DFT code projects the states on free atoms' orbitals, made orthogonal by Löwdin's method, and our own script averages over energy, so counts and shares are approximate.", "A shell's centre is the mean energy of the middle 80% of its filled states, over all its element's atoms, and its marks are the means around their 10% and 90% points. Its count includes its share of the bonds, so a formally empty shell has one too.", "In reality the 5f states of Np are much changed by spin–orbit coupling and by correlation, which are left out, so their figures are only a rough guide.", "The shares of the highest filled and the lowest empty state are means over any states that are degenerate with them. Those within 0.3 eV can differ, since a flatter band nearby can outweigh that state.", "The rest of the states lies in shells that aren't named, such as most elements' outer s, or in no orbital, as between the atoms. Most metals' empty p shells aren't projected on, so their neighbours' counts and shares take in part of that weight.", "The d shells of Y and Np are wide enough to take in part of the neighbours' states, so their weight in the filled states can be too high.", "The remaining notes are on the crystal's structure and ground state.", "A partly filled 5f shell has several states in r²SCAN, and a calculation can end in one that is up to 0.1 eV per atom above the lowest, with another gap and another ranking of the magnetic orders.", "The ground state's moments on neptunium are the spins alone, without the orbital moments that spin–orbit coupling brings. The real moments on neptunium, and their order, may be quite different, or they may vanish.", "r²SCAN puts the filled 5f levels of neptunium too high and the empty ones too low, so the real gap may be much wider than r²SCAN's.", "r²SCAN+rVV10 can choose the wrong magnetic order, or give one to a crystal that really has none."], "values": {"filled_shells": {"Ag 4d": {"electrons_per_atom": 9.9, "centre_eV": -2.68, "lower_mark_eV": -3.7, "upper_mark_eV": -0.9}, "Y 4d": {"electrons_per_atom": 1.7, "centre_eV": null, "lower_mark_eV": null, "upper_mark_eV": -1.0}, "Np 6d": {"electrons_per_atom": 2.3, "centre_eV": null, "lower_mark_eV": null, "upper_mark_eV": -1.4}, "Np 5f": {"electrons_per_atom": 3.9, "centre_eV": -0.72, "lower_mark_eV": -2.0, "upper_mark_eV": -0.2}, "S 3p": {"electrons_per_atom": 4.6, "centre_eV": -2.27, "lower_mark_eV": -3.7, "upper_mark_eV": -0.8}}, "shares_within_0.3_eV_of_the_valence_band_top_percent": {"Np 5f": 61, "S 3p": 27, "Ag 4d": 7, "Y 4d": 1, "Np 6d": 1, "the rest": 2}, "shares_within_0.3_eV_of_the_conduction_band_bottom_percent": {"Np 5f": 82, "S 3p": 8, "Y 4d": 4, "Np 6d": 2, "the rest": 3}, "shares_of_the_highest_filled_state_percent": {"Np 5f": 50, "S 3p": 36, "Ag 4d": 10, "Y 4d": 1, "the rest": 2}, "shares_of_the_lowest_empty_state_percent": {"Np 5f": 87, "S 3p": 5, "Y 4d": 4, "the rest": 4}}, "structure": {"cell": {"a": 7.851, "b": 8.039, "c": 11.134}, "sites": [["Ag", "4e", 0, 0.25, 0.632], ["Y", "4c", 0.25, 0.25, 0.25], ["Np", "4a", 0, 0, 0], ["S", "8h", 0, 0.0153, 0.2403], ["S", "8i", 0.2332, 0.25, 0.0044]], "relaxed_in": "r²SCAN+rVV10", "starting_structure": "a calculated one from the Alexandria database"}, "ground_state": {"method": "r²SCAN+rVV10", "program": "our DFT code", "energy_above_hull_meV_per_atom": null, "magnetic_order": "antiferromagnetic"}, "notes_on_the_results": {"notes": ["Part of Y 4d lies far down, among the s bands, which pull its lower mark down to −11.5 eV, and can pull its centre too, which comes out at −3.29 eV, so neither is given as a value.", "Part of Np 6d lies far down, among the s bands, which pull its lower mark down to −12.1 eV, and can pull its centre too, which comes out at −4.16 eV, so neither is given as a value.", "Energies are from the valence-band top, and states are counted down to −12 eV, or −17 for Y 4d, Np 6d and S 3p. A shell may have gaps between its marks, so its centre is a mean and needn't be a level. Weight in a distant band can pull a mark far out, and the centre too.", "The remaining notes are on the crystal's structure and ground state.", "The f electrons can settle in several states here, and a plain start needn't reach the lowest. So after a first relaxation and search of the magnetic orders, our DFT code searched for it, on coarse settings and with no symmetry imposed. The r²SCAN+rVV10 structure and order were then found again, starting from that search's orbitals. A lower state may still exist, as in a larger cell. The crystal isn't compared with competing phases, since their orbitals weren't searched in that way. The ground state wasn't run with spin–orbit coupling."]}, "run_times": {"this_property": ["Our DFT code, r²SCAN+rVV10 single point with density of states (28 atoms, 36 k-points, 245-point k-mesh for the density of states, spin-polarised): 5.5 min on 16 vCPUs (Intel Xeon)."]}}